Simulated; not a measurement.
{"formula": "AgGa2Sn2", "space_group": "P4/mbm", "property": "electric field gradients and quadrupole couplings", "method": {"name": "r²SCAN", "program": "dft", "known_error": "In our tests on 74 crystals, 83 quadrupole couplings of various elements lay typically 10% from the measured ones, and within 25% four times in five, though small ones can be far off."}, "notes": ["The gradients are for atoms at rest. Vzz is the tensor's principal value of largest size. A coupling is the size of eQVzz/h, for the isotope's tabulated quadrupole moment Q (Stone, IAEA, INDC(NDS)-0833, 2021).", "Spin–orbit coupling is left out, which can move the gradients at and beside Sn. In our tests it moved some heavy elements' by next to nothing, and Bi's in Bi₂Se₃ by over half.", "The remaining notes are on the crystal's structure and ground state.", "r²SCAN puts grey tin, the reference for Sn, about 0.1 eV per atom too far below white tin, the metal (against the real difference in Mehl et al., arXiv:2010.07168). So a metal's formation energy can be about 0.1 eV too high for each Sn atom, as our fit to measured intermetallics also finds, with a wide scatter. That changes its energy above the hull only where elemental Sn is a competing phase."], "caution": "Some of these results are doubtful; see the notes after them.", "values": {"sites": {"Ag": {"Vzz_1e21_V_per_m2": 4.74, "asymmetry": 0.0}, "Ga": {"Vzz_1e21_V_per_m2": -3.74, "asymmetry": 0.37, "Vzz_axis": "at right angles to c (towards a neighbouring Ga)", "isotope": "69Ga", "quadrupole_coupling_size_MHz": 15.5, "highest_NQR_line_MHz": 7.91}, "Sn": {"Vzz_1e21_V_per_m2": 7.95, "asymmetry": 0.06}}}, "structure": {"cell": {"a": 7.079, "c": 4.345}, "sites": [["Ag", "2a", 0, 0, 0], ["Ga", "4g", 0.1298, 0.6298, 0], ["Sn", "4h", 0.3168, 0.8168, 0.5]], "relaxed_in": "r²SCAN", "starting_structure": "a calculated one from the Alexandria database"}, "ground_state": {"method": "r²SCAN", "program": "dft", "energy_above_hull_meV_per_atom": 192, "magnetic_order": "none"}, "notes_on_the_results": {"notes": ["By Löwdin's projections, Ga's p orbital along the axis of Vzz holds 0.74 electrons, and the two across it 0.71 each on average. These counts move charge from anions to cations, so they compare only between sites with like neighbours, and to about 0.03 electron. In our tests an imbalance of under 0.2 electron followed the gradient poorly.", "At Ag and Sn, a coarser mesh of k-points may change the gradient by up to a quarter, or by 0.04 × 10²¹ V/m² where it is small."]}, "run_times": {"this_property": ["r²SCAN single point with electric field gradients, 2 runs (10 atoms): 16 s (882 k-points) and 38 s (1,792 k-points) on 16 vCPUs (Intel Xeon).", "r²SCAN single point (10 atoms, 400 k-points): 40 s on 4 vCPUs (Intel Xeon).", "Together these used 17 vCPU-minutes."]}}